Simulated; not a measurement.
{"formula": "Ag4CdGe2S7", "space_group": "Cc", "property": "piezoelectric response", "method": {"name": "r²SCAN, from the Berry phases and stresses of strained cells, the Born charges and the vibrations at Γ, at 0 K", "program": "dft", "known_error": "In our tests of r²SCAN on three crystals like wurtzite, d₃₃ was 2 to 20% from the measured one, and a soft crystal's coefficients, or those whose electrons' and atoms' parts largely cancel, can be much further off."}, "notes": ["The coefficients are the independent ones of one domain, in Voigt's notation, with x along a and y in the plane of a and b. e is for a held strain, and d for a free crystal.", "The remaining notes are on the crystal's structure and ground state.", "r²SCAN puts Cu's and Ag's filled d levels too high, so such a compound's gap is typically 0.6 to 1.1 eV too narrow, and can close."], "structure": {"cell": {"a": 17.568, "b": 6.834, "c": 10.588, "beta": 93.36}, "sites": [["Ag", "4a", 0, 0.1178, 0], ["Ag", "4a", 0.0683, 0.2998, 0.3547], ["Ag", "4a", 0.2182, 0.3148, 0.0744], ["Ag", "4a", 0.2752, 0.1703, 0.4543], ["Cd", "4a", 0.4275, 0.1697, 0.1657], ["Ge", "4a", 0.138, 0.1799, 0.711], ["Ge", "4a", 0.349, 0.3279, 0.7849], ["S", "4a", 0.046, 0.3245, 0.8143], ["S", "4a", 0.1098, 0.1252, 0.1656], ["S", "4a", 0.1636, 0.3421, 0.5412], ["S", "4a", 0.2445, 0.1722, 0.8571], ["S", "4a", 0.3185, 0.3591, 0.2557], ["S", "4a", 0.3895, 0.1852, 0.6127], ["S", "4a", 0.4398, 0.2917, 0.9379]], "relaxed_in": "r²SCAN", "starting_structure": "a calculated one from the Materials Project"}, "values": {"largest_longitudinal_e_C_per_m2": 0.36, "largest_longitudinal_d_pC_per_N": 9.2, "largest_shear_d_pC_per_N": 16.5, "size_of_hydrostatic_d_pC_per_N": 2.8, "largest_longitudinal_g_mV_m_per_N": 94.6, "largest_thickness_coupling_k2_percent": 1.5, "largest_shear_thickness_coupling_k2_percent": 5.8, "largest_clamped_film_e31f_C_per_m2": 0.48, "largest_harvesting_figure_GPa": 2.5, "e_C_per_m2": {"e11": -0.04, "e12": -0.26, "e13": 0.2, "e15": 0.19, "e24": -0.14, "e26": -0.15, "e31": 0.16, "e32": -0.21, "e33": -0.18, "e35": 0.24}, "d_pC_per_N": {"d11": -1.4, "d12": -7.6, "d13": 7.0, "d15": 7.2, "d24": -10.0, "d26": -11.3, "d31": 6.5, "d32": -3.2, "d33": -5.3, "d35": 11.9}, "elastic_constants_GPa": {"C11": 75.9, "C12": 39.9, "C13": 48.4, "C22": 64.6, "C23": 43.3, "C33": 79.2, "C44": 13.1, "C55": 19.6, "C66": 12.8, "C15": 4.6, "C25": -2.5, "C35": 5.1, "C46": 0.6}}, "ground_state": {"method": "r²SCAN", "program": "dft", "energy_above_hull_meV_per_atom": 4, "magnetic_order": "none"}, "notes_on_the_results": {"notes": ["The longitudinal e is largest in size along (x, y, z) = (0.74, 0.00, 0.68), at +0.36 C/m². Of that, −0.61 comes from the electrons with the atoms held, and +0.97 from the atoms' shifts.", "A plate's most nearly longitudinal thickness vibration has a coupling k² of up to 1.5%, with the plate's normal along (x, y, z) = (0.75, 0.00, 0.67). Along it, the static permittivity with the cell held is 10.6, and the stiffness against stretching is 92 GPa. A shear thickness vibration's k² is up to 5.8%, with the normal along (x, y, z) = (0.24, 0.00, 0.97). Its motion is along (x, y, z) = (0.94, 0.00, −0.33), with an e of 0.31 C/m² in size and a stiffness at zero field of 17.7 GPa. The static permittivity along that normal is 10.1.", "In a film that its substrate holds in the plane, the transverse coefficient e₃₁,f, which is the charge on its faces for a stretch in the plane, is up to 0.48 C/m² in size, with the film's normal along (x, y, z) = (0.75, 0.00, 0.66). With that normal, e₃₁,f is −0.48 C/m² for a stretch along (x, y, z) = (0.00, 1.00, 0.00), against −0.42 for one across that. Of the −0.48, +0.53 comes from the electrons with the atoms held, and −1.01 from the atoms' shifts. The harvesting figure e₃₁,f²/ε is up to 2.5 GPa, with the normal along (x, y, z) = (0.75, 0.00, 0.66), where the film's relative permittivity is 10.7.", "In size, the largest longitudinal d is 9.2 pC/N, along (x, y, z) = (0.73, 0.00, 0.68). The largest voltage coefficient g of a plate with electrodes on its faces, which is d over the free crystal's permittivity, both along its normal, is 94.6 mV m/N, along (x, y, z) = (−0.33, 0.00, 0.95). The largest shear coefficient of any cut is 16.5 pC/N in size, with the field along (x, y, z) = (0.68, 0.50, 0.54), and the shear in a plane that contains the field. The hydrostatic coefficient, which is the polarisation that an equal pressure on all sides gives, is 2.8 pC/N in size."]}, "run_times": {"this_property": ["r²SCAN DFPT Γ-point phonons, permittivity and Born charges with their ground state (28 atoms, 45 k-points, 144-point k-mesh for the density and further k-points of its own for the field's response): 17 min on 16 vCPUs (AMD EPYC).", "r²SCAN single point with Berry-phase polarisation, 9 runs (28 atoms, 100 k-points): 2.8 to 5.5 min each on 16 vCPUs, summing to 35 min.", "Together these used 14 vCPU-hours."]}}